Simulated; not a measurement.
{"formula": "K2Cu3Ge5O14", "space_group": "P-1", "property": "magnetic ground state among collinear orders", "method": {"name": "r²SCAN", "program": "dft", "known_error": "On insulators without a U in our tests, it told rightly whether a magnet has a net moment or is an antiferromagnet in 124 of 135, missed measured ordered moments by 0.4 μB on average, and gave an order to 9 of 22 that really have none. Its competing phases and elements may have used one too. Put on one zero, their energies agreed within 0.13 meV per atom in nine of ten, but about one magnetic run in fifty ended in another state."}, "notes": ["The moments are spins alone, and a site's is that within a sphere whose radius is about 0.4 of its atom's shortest bond.", "A label such as Cu1 counts that element's sites, in the structure's order."], "caution": "Some of these results are doubtful; see the notes after them.", "structure": {"cell": {"a": 6.236, "b": 7.182, "c": 7.867, "alpha": 81.12, "beta": 71.03, "gamma": 79.64}, "sites": [["K", "2i", 0.2718, 0.5161, 0.8418], ["Cu", "1a", 0, 0, 0], ["Cu", "2i", 0.3417, 0.0282, 0.6735], ["Ge", "1d", 0.5, 0, 0], ["Ge", "2i", 0.174, 0.7289, 0.3027], ["Ge", "2i", 0.2105, 0.2622, 0.3141], ["O", "2i", 0.055, 0.1855, 0.7819], ["O", "2i", 0.0797, 0.7189, 0.5433], ["O", "2i", 0.2291, 0.1739, 0.1154], ["O", "2i", 0.2698, 0.4972, 0.2338], ["O", "2i", 0.3167, 0.8946, 0.9076], ["O", "2i", 0.3974, 0.1576, 0.4352], ["O", "2i", 0.4282, 0.8272, 0.2182]], "relaxed_in": "r²SCAN", "starting_structure": "a calculated one from the Materials Project"}, "values": {"magnetic_order": "antiferromagnetic", "kind_of_order_is_decided_in_this_method": true, "net_moment_μB_per_formula_unit": 0.0, "site_moments_μB": {"Cu1": [0.67, -0.67], "Cu2": [0.68, -0.68], "O1": [0.12, -0.12], "O5": [0.17, -0.17]}, "list_of_orders": [{"order": "the ground state's order (spins opposed in none of the Cu1–Cu2 pairs at 2.77 Å, all of the Cu2–Cu2 pairs at 2.82 Å, none of the Cu1–Cu2 pairs at 5.46 Å and none of the Cu1–Cu1 pairs at 7.18 Å)", "energy_meV_per_magnetic_atom": -4.7}, {"order": "spins opposed in none of the Cu1–Cu2 pairs at 2.77 Å, all of the Cu2–Cu2 pairs at 2.82 Å, all of the Cu1–Cu2 pairs at 5.46 Å and all of the Cu1–Cu1 pairs at 7.18 Å", "energy_meV_per_magnetic_atom": -4.3}, {"order": "spins opposed in none of the Cu1–Cu2 pairs at 2.77 Å, all of the Cu2–Cu2 pairs at 2.82 Å, none of the Cu1–Cu2 pairs at 5.46 Å and all of the Cu1–Cu1 pairs at 7.18 Å", "energy_meV_per_magnetic_atom": -4.3}, {"order": "parallel spins", "energy_meV_per_magnetic_atom": 0}, {"order": "spins opposed in all of the Cu1–Cu2 pairs at 2.77 Å, none of the Cu2–Cu2 pairs at 2.82 Å, all of the Cu1–Cu2 pairs at 5.46 Å and all of the Cu1–Cu1 pairs at 7.18 Å", "energy_meV_per_magnetic_atom": 4.6}]}, "ground_state": {"method": "r²SCAN", "program": "dft", "energy_above_hull_meV_per_atom": 27}, "notes_on_the_results": {"notes": ["By their coarse meshes of k-points, the list's energies can be several meV off.", "Spins are parallel out to 2.76 Å, and opposed in all of the Cu2–Cu2 pairs at 2.84 Å. The spins form (001) layers 2.6 Å apart, three up and three down.", "This is the lowest state found from 18 collinear starts. The list's distances and energies, per Cu, are from rougher runs with fewer k-points, on the structure relaxed from parallel spins. With the two compared states relaxed and with the full k-points, this state lies 5.5 meV per Cu below parallel spins. The list leaves out further states, from −3.9 up.", "Without a U, the gap in r²SCAN of a compound with moments on an open d shell can be several times too narrow."]}}